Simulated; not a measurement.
{"formula": "K2NpPuS4", "space_group": "P2/m", "property": "band gap", "method": {"name": "HSE06, without phonons or spin–orbit coupling", "program": "dft", "known_error": "We have no test on such magnets, and in our tests on four magnetic dioxides of actinides HSE06 missed the measured gap by 0.3 eV on average."}, "notes": ["The least direct gap is taken within one spin.", "Spin–orbit coupling, which is left out, splits a partly filled f shell, and may change this gap markedly.", "Coordinates of k are in the reciprocal axes of the conventional cell.", "The remaining notes are on the crystal's structure and ground state.", "A partly filled 5f shell has several states in r²SCAN, and a calculation can end in one that is up to 0.1 eV per atom above the lowest, with another gap and another ranking of the magnetic orders.", "The ground state's moments on neptunium and plutonium are the spins alone, without the orbital moments that spin–orbit coupling brings. The real moments on neptunium and plutonium, and their order, may be quite different, or they may vanish.", "r²SCAN puts the filled 5f levels of neptunium and plutonium too high and the empty ones too low, so the real gap may be much wider than r²SCAN's.", "r²SCAN+rVV10 can choose the wrong magnetic order, or give one to a crystal that really has none."], "caution": "The crystal's structure or ground state is in some doubt; see the notes after the results.", "values": {"band_gap_eV": 1.43, "gap_type": "indirect, but nearly direct", "valence_top_at": "Γ", "conduction_bottom_at": "zone-boundary point k = (0.5, 0.5, −0.5)", "least_direct_gap_eV": 1.45, "least_direct_gap_at": "Γ", "band_gap_with_spin_orbit_eV": null}, "structure": {"cell": {"a": 7.148, "b": 4.157, "c": 7.628, "beta": 108.3}, "sites": [["K", "1a", 0, 0, 0], ["K", "1e", 0.5, 0.5, 0], ["Np", "1f", 0, 0.5, 0.5], ["Pu", "1g", 0.5, 0, 0.5], ["S", "2m", 0.2362, 0, 0.7073], ["S", "2n", 0.2647, 0.5, 0.2934]], "relaxed_in": "r²SCAN+rVV10", "starting_structure": "a calculated one from the Alexandria database"}, "ground_state": {"method": "r²SCAN+rVV10", "program": "dft", "energy_above_hull_meV_per_atom": 0, "band_gap_eV": 0.27, "band_gap_with_spin_orbit_eV": 0.26, "magnetic_order": "ferromagnetic", "kind_of_order_is_decided_in_this_method": false}, "notes_on_the_results": {"notes": ["Both edges belong to the majority spin.", "HSE06 with spin–orbit coupling isn't set up here for magnets. The change that the coupling makes in r²SCAN+rVV10 would leave a gap of 1.42 eV, but what it does to this partly filled shell there needn't hold in HSE06.", "The remaining notes are on the crystal's structure and ground state.", "The magnetic order is undecided, since the lowest states are too close to rank with confidence.", "A run with spin–orbit coupling can settle in several states, so it was started both afresh and from the saved density of a run without the coupling. The start from the density gives the values with the coupling, since it ended 8 meV per Np or Pu atom below the fresh start, which had a gap of 0.40 eV. These starts can't rule out a still lower state. Each run that read the density was on the DFT code, and its time includes a repeat of the run that saved it."]}, "run_times": {"this_property": ["HSE06 single point with band energies, 2 runs (8 atoms, 45 k-points, bands at 9 k-points, spin-polarised): 5.9 to 24 min each on 16 vCPUs (Intel Xeon).", "PBEsol+U single point, 2 runs (8 atoms, 12 k-points, spin-polarised): 17 to 98 s each on 4 vCPUs (Intel Xeon).", "PBEsol+U search for the lowest filling of the orbitals (8 atoms, 12 k-points, spin-polarised, light settings): 2.7 min on 4 vCPUs (Intel Xeon).", "Together these used 8.4 vCPU-hours."]}}